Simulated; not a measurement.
{"formula": "Cu2CdGeTe2Se2", "space_group": "C2", "property": "spontaneous polarisation and its reversal", "method": {"name": "r²SCAN+rVV10, with a search for a non-polar structure from which the Berry phase could be followed, at 0 K", "program": "The DFT code, with our own scripts for that search", "known_error": "The error of these figures isn't known, since our tests against measurement counted no such run."}, "notes": ["Of six far references that were found, DFT was given only the one that a learned potential, PET-OMat, chose after relaxing each itself. No value here is the potential's.", "References were sought only in the crystal's primitive cell. An antipolar order that needs a larger cell wasn't tried, and could lie far lower, even below the crystal.", "The search can miss a real ferroelectric, as in our tests it did NaNO₂, which reverses by turning its groups.", "The values leave out spin–orbit coupling.", "The remaining notes are on the crystal's structure and ground state.", "The ground state's two gaps alone don't show whether spin–orbit coupling has inverted the bands.", "r²SCAN+rVV10 puts Cu's and Ag's filled d levels too high, so such a compound's gap is typically 0.6 to 1.1 eV too narrow, and can close."], "caution": "Some of these results are doubtful; see the notes after them.", "structure": {"cell": {"a": 12.835, "b": 5.953, "c": 5.943, "beta": 116.65}, "sites": [["Cu", "4c", 0.2498, 0, 0.2764], ["Cd", "2a", 0, 0.4912, 0], ["Ge", "2b", 0, 0.0285, 0.5], ["Te", "4c", 0.1401, 0.7749, 0.8708], ["Se", "4c", 0.1336, 0.2421, 0.3976]], "relaxed_in": "r²SCAN+rVV10", "starting_structure": "a calculated one from the Open Quantum Materials Database"}, "values": {"spontaneous_polarisation_μC_per_cm2": null, "switching_barrier_upper_bound_meV_per_atom": null, "polar_well_depth_upper_bound_meV_per_atom": null, "ideal_switching_field_upper_bound_MV_per_cm": null}, "ground_state": {"method": "r²SCAN+rVV10", "program": "dft", "energy_above_hull_meV_per_atom": 21, "magnetic_order": "none"}, "notes_on_the_results": {"notes": ["This run failed a check, so its figures are only in these notes, as calculated, and aren't given as values. The non-polar structure that was found is so distant that, without a firm path to it, it says little of the polar well.", "No polarisation or barrier is given. The reference is a non-polar structure halfway to the reversed crystal, but it has no gap, or one under 0.15 eV, in r²SCAN+rVV10 (whose gaps are usually too narrow). Each atom is taken straight to a nearby place of its kind in the reversed copy, so routes on which a group turns far, and most on which layers slide, aren't tried.", "Relaxed with its symmetry held, the reference has space group C222, and came out 448 meV per atom above the crystal.", "With its own axes and origin, it has a = 4.311 Å, b = 13.873 Å and c = 7.079 Å, with Cu at 4k (0.25, 0.25, 0.2464), Cd at 2a (0, 0, 0), Ge at 2d (0, 0, 0.5), Te at 4g (0, 0.3598, 0) and Se at 4h (0, 0.166, 0.5).", "The reference lies so high that it says little of how firmly the crystal is polar, and no depth is given for the polar well.", "The search found only far references, which take a large shear, or a shift of over 1.2 Å for some atom or 0.56 Å as a root mean square. A real crystal may well not switch by so long a route."]}, "run_times": {"this_property": ["The learned potential PET-OMat, screening of polarisation-switching paths (8 atoms, 6 paths): 22 s on 4 vCPUs (Intel Xeon).", "r²SCAN+rVV10 relaxation, 2 runs (8 atoms): 14 s (192 k-points, 4 steps) and 20 s (96 k-points, 10 steps) on 16 vCPUs (AMD EPYC).", "r²SCAN+rVV10 single point (8 atoms, 432 k-points): 17 s on 16 vCPUs (AMD EPYC).", "Together these used 15 vCPU-minutes."]}}